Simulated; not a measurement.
{"formula": "ScNbCoRu", "space_group": "F-43m", "property": "optical response and colour of a metal", "method": {"name": "r²SCAN", "program": "dft", "known_error": "In our tests on 21 metals, its reflectance near 633 nm missed the measured one by 4 percentage points in the median, but by 19 to 28 in copper, TiN and AuAl₂, and in an earlier test by 38 in VN."}, "notes": ["The spectrum is that of independent particles, without local fields or spin–orbit coupling. The free electrons' damping isn't calculated, but taken as 0.1 eV. The transitions between bands are smeared by 0.1 eV, and their lifetimes, which would smooth peaks and dips, are left out.", "A reflectance is a flat surface's at normal incidence, and the colour is that of its mirror reflection in daylight. They and ε are means over polarisations. The film is free-standing and has that mean ε, and the sunlight is AM1.5G. The sphere is far smaller than the wavelength, and a value for a range is a mean over photon energy. The dip is the lowest clear local minimum from 390 to 750 nm, and its place is only rough.", "These are the figures of the magnetic order that is given, and can change much with that order. The plasma energy and colour can be far off if the moments are false.", "The lowest plasmon is taken as the first energy at which ε₁ rises through zero with an ε₂ under 2, or under 5 if that zero is sharp. The strongest peak of energy loss can lie far higher. Over 8 eV ε₁ often grazes zero, so the plasmon can be many eV wide, and another zero could have counted. Its energy hasn't been tested against measurement.", "The remaining notes are on the crystal's structure and ground state.", "r²SCAN puts the magnetic metals Cr, Fe and Co too low in energy beside many of their compounds, so one that has been made can seem unstable, most of all where that element is among its competing phases.", "r²SCAN can give a metal moments that are too large, or that the real one lacks, and can choose the wrong order."], "structure": {"cell": {"a": 6.287}, "sites": [["Sc", "4a", 0, 0, 0], ["Nb", "4b", 0.5, 0.5, 0.5], ["Co", "4c", 0.25, 0.25, 0.25], ["Ru", "4d", 0.75, 0.75, 0.75]], "relaxed_in": "r²SCAN", "starting_structure": "a calculated one from the Alexandria database"}, "values": {"unscreened_plasma_energy_of_free_electrons_eV": 3.29, "lowest_plasmon_eV": 13.9, "interband_onset_eV": null, "reflectance_percent": {"450 nm": 56, "550 nm": 55, "633 nm": 52, "650 nm": 52}, "permittivity_at_633_nm": {"ε1": 12, "ε2": 24}, "dip_in_reflectance": {"wavelength_nm": 740, "reflectance_percent": 51}, "interband_ε2": {"0.5 eV": 71, "0.75 eV": 41, "1 eV": 24, "1.25 eV": 25, "1.5 eV": 23, "2 eV": 24, "3 eV": 23, "5 eV": 15}, "colour_CIELAB": {"L*": 79, "a*": -2, "b*": -2, "C*": 3}, "sunlight_absorbed_by_an_opaque_piece_percent": 44, "daylight_through_a_10_nm_film_percent": 15, "absorption_of_a_small_sphere_in_water_um2_per_um3": {"400 to 700 nm": 8.8, "700 to 1350 nm": 4.6}, "mean_interband_ε2_from_800_to_2500_nm": 34}, "ground_state": {"method": "r²SCAN", "program": "dft", "energy_above_hull_meV_per_atom": 42, "magnetic_order": "ferromagnetic"}, "notes_on_the_results": {"notes": ["The mean ε₁ first rises through zero at 0.95 eV, but with an ε₂ of 27 that is too damped to count as a plasmon. The lowest zero that is sharp, or has little loss, is the plasmon at 13.90 eV.", "Up to 8 eV, the mean ε₂ of the transitions between bands has a local peak of 29 at 2.4 eV. It is already over 1 at 0.3 eV, the lowest energy that is looked at, so no onset is given. A clear window, in which it stays under 1 just above the plasmon, is looked for only where the plasmon lies under 5 eV.", "The absorption of a small sphere of it in water has no strong, clear peak between 0.5 and 5 eV, but rises to 34 μm² per μm³ by 5 eV. The sphere's plasmon needs ε₁ near −3.5 and a small ε₂."]}, "run_times": {"this_property": ["r²SCAN single point with independent-particle optics (4 atoms, 3,456 k-points, 70 bands, k·p interpolation between the k-points, spin-polarised): 2.5 min on 4 vCPUs (Intel Xeon)."]}}